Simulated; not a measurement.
{"formula": "C2H9AsN4O4S", "space_group": "P-1", "property": "effective masses", "method": {"name": "r²SCAN+rVV10 without spin–orbit coupling or phonons, as the bare bands' conductivity masses, averaged over each edge's carriers at 300 K", "program": "The DFT code and BoltzTraP2 26.3.1"}, "notes": ["A carrier's mass is the harmonic mean over directions.", "The distance to the next band is the least at one k-point, among the states within 0.1 eV of the edge.", "Values are capped at 50 mₑ. A heavier mass is only rough, and the interpolation's noise can make it far too light.", "Coordinates of k are in the reciprocal axes of the conventional cell.", "The remaining notes are on the crystal's structure and ground state.", "In a crystal of molecules, the gap in r²SCAN+rVV10 was typically 35 to 45% narrower than by G₀W₀ in our tests."], "values": {"electron_mass_mₑ": 5.1, "electron_masses_by_direction_mₑ": {"at 4° from [1−10]": 2.1, "at 7° from c": 12, "at 30° from [110]": 45}, "electron_density_of_states_mass_mₑ": 8.1, "effective_density_of_conduction_states_at_300_K_per_cm3": 5.7e+20, "conduction_bottom_at": "near k = (0.37, 0.37, 0.38)", "distance_to_the_next_conduction_band_eV": 0.17, "hole_mass_mₑ": 7.5, "hole_masses_by_direction_mₑ": {"at 3° from the normal to the ac plane": 3.4, "at 2° from a": 9.6, "normal to the ab plane": "over 50"}, "hole_density_of_states_mass_mₑ": 6.9, "effective_density_of_valence_states_at_300_K_per_cm3": 4.5e+20, "valence_top_at": "zone-boundary point k = (0.5, 0, 0.5)", "distance_to_the_next_valence_band_eV": 0.01}, "structure": {"cell": {"a": 4.761, "b": 8.318, "c": 10.838, "alpha": 91.81, "beta": 88.25, "gamma": 91.73}, "sites": [["C", "2i", 0.097, 0.138, 0.2648], ["C", "2i", 0.1637, 0.6482, 0.6191], ["H", "2i", 0.0175, 0.9001, 0.2857], ["H", "2i", 0.1524, 0.3764, 0.2476], ["H", "2i", 0.0987, 0.4238, 0.6932], ["H", "2i", 0.1432, 0.9647, 0.6033], ["H", "2i", 0.33, 0.5842, 0.9027], ["H", "2i", 0.3333, 0.4345, 0.5681], ["H", "2i", 0.3283, 0.2144, 0.1164], ["H", "2i", 0.2914, 0.2316, 0.8684], ["H", "2i", 0.3555, 0.0107, 0.1457], ["As", "2i", 0.2641, 0.6539, 0.1021], ["O", "2i", 0.0102, 0.2787, 0.8156], ["O", "2i", 0.1712, 0.6396, 0.9497], ["O", "2i", 0.3922, 0.4862, 0.1544], ["O", "2i", 0.4781, 0.1936, 0.8983], ["N", "2i", 0.0084, 0.9868, 0.6765], ["N", "2i", 0.0349, 0.2925, 0.2975], ["N", "2i", 0.1882, 0.4907, 0.6238], ["N", "2i", 0.2768, 0.12, 0.1696], ["S", "2i", 0.3534, 0.7599, 0.5171]], "relaxed_in": "r²SCAN+rVV10", "starting_structure": "a measured one from the Crystallography Open Database"}, "ground_state": {"method": "r²SCAN+rVV10", "program": "dft", "energy_above_hull_meV_per_atom": 94, "magnetic_order": "none"}, "notes_on_the_results": {"notes": ["Holes, whose edge lies at the zone-boundary point k = (0.5, 0, 0.5): 3.37 mₑ at 3° from the normal to the ac plane, 9.61 at 2° from a and 900 normal to the ab plane, with a harmonic mean of 7.46. Their density-of-states mass, with all bands and valleys, is 6.88 mₑ. At the edge's own wavevector, the next band lies 0.20 eV lower. Among the states within 0.1 eV of the edge, that vertical distance falls to about 0.01 eV.", "The remaining notes are on the crystal's structure and ground state.", "Its volume ends 5% smaller than in the measured structure from which it began. The calculation leaves out thermal and zero-point expansion."], "on_the_method": {"known_error": "We have no test on crystals of molecules or on bands as narrow as its electrons' and holes', whose masses depend strongly on the functional, and whose real carriers often hop as small polarons."}}, "run_times": {"this_property": ["r²SCAN+rVV10 single point with band energies, 6 runs (42 atoms, 24 k-points): from 10 s (bands at 1 k-point) to 59 s (bands at 320 k-points) on 16 vCPUs (Intel Xeon), summing to 2.9 min.", "BoltzTraP2, band interpolation and Boltzmann transport (42 atoms, 7 bands, 386 irreducible k-points): 5 s on 4 vCPUs (Intel Xeon).", "Together these used 47 vCPU-minutes."]}}